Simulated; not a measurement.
{"property": "hyperfine couplings of a paramagnetic defect, as ESR and ENDOR would see them", "host": "bixbyite Y₂O₃", "formula": "Y2O3", "defect": "Al on a site of Y next to Al on a site of Y", "symbol": "Al_Y–Al_Y", "charge": -1, "spin_S": "1/2", "lies_on": "site 1 of Y's 2 kinds (6 O at a mean 2.28 Å in the crystal) and site 2 of Y's 2 kinds (6 O at a mean 2.28 Å in the crystal)", "method": "Every coupling is calculated by DFT, and not measured, in the plane-wave PAW program VASP 6.6.1 (a patched build), with the tensors as in Szász, Hornos, Marsman and Gali (Phys. Rev. B 88, 075202). Each is under its method's name: the screened hybrid HSE06; DD-PBE0, an unscreened hybrid with a share of 1/ε∞ = 0.267 of exact exchange (with ε∞ from r²SCAN in our DFT code); the meta-GGA r²SCAN; or the GGA PBEsol. With less exact exchange a trapped carrier tends to spread further. The cell has 160 sites, on r²SCAN's lattice from our DFT code, with the Γ point alone, a cutoff of 400 eV and the PAW files Al_GW, O and Y_sv. The starting structure and the spin came from an earlier search over sites, shapes and spins, in r²SCAN and HSE06 in our DFT code. HSE06 relaxed it at that spin, aiming at forces under 0.05 eV/Å. Each method was then made self-consistent at that one structure and spin, from HSE06's orbitals. The contact term includes VASP's perturbative term for the core's polarisation at O, which VASP finds with a GGA's potential in every method. It leaves out the frozen core's polarisation at Al and Y. The calculation is scalar-relativistic, with no spin–orbit coupling, and so has no g shift and no orbital term. It has no vibrations either. Nuclear spins, moments and abundances are from EasySpin's table, after Stone (IAEA INDC(NDS)-0658 and 0650).", "lab_check": "Couplings of a host's own d metal, or of a guest like it, with spin in its d shell are hardly checked, and may be as poor as those of other transition metals. For transition-metal guests' own nuclei, the method missed its check against 28 measured couplings: HSE06's median error in a coupling's size was 39%, with 8 within 30%. DD-PBE0's was 39%, r²SCAN's 51% and PBEsol's 48%. Even the 16 d³ and d⁵ ions of V to Fe, which have little orbital moment, were all too small in size in HSE06, by 30 to 57%. The 5 d⁷ and d⁸ ions of Co, Ni and Cu, whose orbital term is left out, were all too large, by 15 to 216%. For nuclei other than transition-metal guests' own, the method passed its check against 73 measured couplings of 45 centres: HSE06's median error in a coupling's size was 7%, with 65 within 30%. DD-PBE0's was 7%, r²SCAN's 10% and PBEsol's 19%. HSE06's median error in 16 measured quadrupole couplings' sizes was 8%, and 58 of 71 centres had the point group of their source's model. Signs weren't checked, and many of the measured values were read from abstracts or from others' tables. Another 8 measured centres have no finished calculation.", "known_error": "In tests in HSE06 on a few centres, the largest coupling of the atom with the most spin changed by up to 7% in a cell twice as large (5 centres, in SiC, AlN, Si₃N₄ and HfO₂), by up to 3% with a higher cutoff and finer grids (9 centres), and by under 1% when relaxed further (10). In the first two of those tests, weaker couplings changed by up to 11% and 6%. All of those were at the Γ point. For five more centres in smaller cells of InGaZnO₄, In₂O₃ and ZnO, three of them at a mean-value point, the higher cutoff and finer grids changed none by over 4%. In narrower gaps the spin reaches further, and the errors are larger: for Se⁺ in Si, in PBEsol, 512 sites on a mesh changed the nearest Si's coupling by about 20%, and a weaker one by over a factor of two. Each PAW file was tested on a few small radicals or free ions, against all-electron X2C in PySCF in the same functional, with the coupling's operator by our own code. Each isotope below has VASP's error in a for the worst test with s-like spin, and for the worst with pure p or d spin, whose a comes from polarisation alone, where there was such a test. Those errors are percentages of the all-electron HSE06 value, and a positive one lies on the side away from zero. With p or d spin, much of r²SCAN's and PBEsol's difference from HSE06 in a is this error in the core's treatment, so b and the atoms' spins compare the functionals more fairly. The field gradients weren't tested in that way. Quadrupole couplings of B, Zn, Ga, Ge and In may be somewhat off. Searching 61 defects again, with three times the random moves, found a lower state at 7 of their 183 stable charges (4%).", "definitions": "Couplings are for H = S·A·I, with the state's whole spin S, and include the sign of the isotope's magnetic moment. The isotropic part a is the contact term. The axial part b is half of the dipolar principal value of largest size, so an axial tensor has a + 2b along its axis and a − b across it. At g = 2, 28.0 MHz splits a line by 1 mT. Vzz is the electric field gradient's principal value of largest size, and η is |Vxx − Vyy|/|Vzz|. In the methods other than HSE06, b and Vzz are from the principal values whose axes lie nearest to HSE06's. An atom's spin is the net spin, in electrons, of all the space that is nearer to it than to any other atom, so a vacancy's is shared among its neighbours. The parts by angular momentum are those within its PAW sphere, which misses much of a diffuse orbital and can take in some of a neighbour's. Places are in Å from the defect's middle. They and the axes are in the Cartesian frame of the primitive cell below. A small v is a vacancy.", "notes": ["Spin lies in the d shell of Y. Except in high-spin d⁵ and octahedral d³, the missing orbital term can change its couplings by up to a factor of three, or even their sign.", "The quadrupole coupling of Al may be somewhat too small, through its PAW file."], "structure_in_HSE06": {"in_words": "One Al lies 0.50 Å from a 6-fold site of Y, with 4 O at 1.82 to 1.86 Å. One Al lies 0.34 Å from a 6-fold site of Y, with 4 O at 1.81 to 1.89 Å. Those two atoms are 4.12 Å apart.", "atoms_as_element_x_y_z_spin": ["Al -1.55 -0.15 1.35 0.01", "Al 1.55 0.15 -1.35 0.00", "O 0.88 1.42 -0.24 0.00", "O -0.50 -1.28 0.38 0.00", "O -2.59 -1.31 2.31 0.00", "O 2.74 1.02 -2.44 0.00", "O 2.63 -0.87 -0.27 0.00", "O -2.36 0.88 0.03 0.00", "O -1.86 1.20 2.59 0.05", "O 0.63 -1.05 -2.48 0.00", "O 0.32 -1.08 3.03 0.00", "O -0.20 1.77 -2.83 0.00"]}, "spin_on_all_atoms_by_element": {"HSE06": {"Al": 0.01, "O": 0.37, "Y": 0.62}, "DD-PBE0": {"Al": 0.01, "O": 0.38, "Y": 0.62}, "r²SCAN": {"Al": 0.01, "O": 0.38, "Y": 0.61}, "PBEsol": {"Al": 0.01, "O": 0.39, "Y": 0.6}}, "isotopes": {"²⁷Al": {"I": "5/2", "γ/2π_MHz/T": 11.103, "Q_barn": 0.1466, "natural_abundance_percent": 100.0, "tests_on_radicals": {"with s-like spin": {"all_electron_a_in_HSE06_MHz": 640, "VASP's_error_percent": {"HSE06": -1, "r²SCAN": -5, "PBEsol": 0}}, "with pure p spin": {"all_electron_a_in_HSE06_MHz": -118, "VASP's_error_percent": {"HSE06": 4, "r²SCAN": 11, "PBEsol": -4}}, "VASP's_error_in_b_in_HSE06_percent": 0}}, "⁸⁹Y": {"I": "1/2", "γ/2π_MHz/T": -2.095, "natural_abundance_percent": 100.0, "tests_on_radicals": {"with pure d spin": "none", "with s-like spin": {"all_electron_a_in_HSE06_MHz": -782, "VASP's_error_percent": {"HSE06": 3, "r²SCAN": 4, "PBEsol": 3}}, "VASP's_error_in_b_in_HSE06_percent": 8}}, "¹⁷O": {"I": "5/2", "γ/2π_MHz/T": -5.774, "Q_barn": -0.0256, "natural_abundance_percent": 0.038, "tests_on_radicals": {"with s-like spin": {"all_electron_a_in_HSE06_MHz": -275, "VASP's_error_percent": {"HSE06": 3, "r²SCAN": 15, "PBEsol": 6}}, "with pure p spin": {"all_electron_a_in_HSE06_MHz": -58.8, "VASP's_error_percent": {"HSE06": 5, "r²SCAN": 69, "PBEsol": 19}}, "VASP's_error_in_b_in_HSE06_percent": 2}}}, "about_the_shells": "No symmetry was imposed on the runs. The approximate point group has those of the crystal's operations that keep the nearby atoms within 0.07 Å (0.2 Å in a flexible network, if its bonds match), and the main spins and their couplings within 15%, in HSE06 or on a mesh if one was run. Spins and tensors are averaged over it, since the supercell and its k-point often have less symmetry than the defect. Where they split like nuclei by more than that, the group found is too low. A shell is the nuclei of one element that lie about as far from the defect's middle and whose principal values match within about 5% of the largest, by symmetry or by chance. Its values are their mean, and its place, neighbours and axis are those of one of them. Only the defect's own atoms, those with the most spin and the most strongly coupled are given, and none that lies nearly as close to the defect's image in the next cell. The values are for one frozen structure, whose spin can be gathered on fewer atoms than ESR finds. A real centre that hops or tunnels between like distortions shows their average, and one on another of the host's sites may differ.", "approximate_point_group": "C1", "shells": [{"nucleus": "²⁷Al", "count": 1, "role": "the defect's own", "place_Å": "-1.55 -0.15 1.35", "from_the_nearest_atom_with_the_most_spin_Å": 3.26, "neighbours": "4 O at 1.82 to 1.86 Å", "spin_on_each_atom": {"HSE06": 0.007, "DD-PBE0": 0.006, "r²SCAN": 0.007, "PBEsol": 0.009}, "spin_in_its_sphere_in_HSE06": {"s": 0.003, "p": 0.001}, "isotropic_a_MHz": {"HSE06": 28.7, "DD-PBE0": 27.6, "r²SCAN": 31.4, "PBEsol": 44.2}, "axial_b_MHz": {"HSE06": 0.64, "DD-PBE0": 0.65, "r²SCAN": 0.65, "PBEsol": 0.59}, "principal_values_in_HSE06_MHz": [30.0, 28.2, 27.9], "axis_of_b_in_HSE06": "0.26 0.75 0.61", "quadrupole_coupling_eQVzz/h_MHz": {"HSE06": 14.0, "DD-PBE0": 14.1, "r²SCAN": 13.4, "PBEsol": 13.6}, "η_in_HSE06": 0.75}, {"nucleus": "²⁷Al", "count": 1, "role": "the defect's own", "place_Å": "1.55 0.15 -1.35", "from_the_nearest_atom_with_the_most_spin_Å": 6.27, "neighbours": "4 O at 1.81 to 1.89 Å", "spin_on_each_atom": {"HSE06": 0.0, "DD-PBE0": 0.0, "r²SCAN": 0.0, "PBEsol": 0.0}, "isotropic_a_MHz": {"HSE06": 0.39, "DD-PBE0": 0.34, "r²SCAN": 0.52, "PBEsol": 1.52}, "axial_b_MHz": {"HSE06": 0.05, "DD-PBE0": 0.05, "r²SCAN": 0.05, "PBEsol": 0.05}, "principal_values_in_HSE06_MHz": [0.5, 0.34, 0.33], "axis_of_b_in_HSE06": "0.64 -0.43 -0.63", "quadrupole_coupling_eQVzz/h_MHz": {"HSE06": -6.21, "DD-PBE0": -6.23, "r²SCAN": -5.87, "PBEsol": -5.89}, "η_in_HSE06": 0.32}, {"nucleus": "⁸⁹Y", "count": 1, "role": "the one with the most spin in HSE06", "place_Å": "-3.60 2.38 1.45", "neighbours": "6 O at 2.21 to 2.41 Å", "spin_on_each_atom": {"HSE06": 0.198, "DD-PBE0": 0.199, "r²SCAN": 0.194, "PBEsol": 0.177}, "spin_in_its_sphere_in_HSE06": {"s": 0.011, "p": 0.032, "d": 0.084, "f": 0.004}, "isotropic_a_MHz": {"HSE06": -48.1, "DD-PBE0": -48.4, "r²SCAN": -45.6, "PBEsol": -47.3}, "axial_b_MHz": {"HSE06": -4.11, "DD-PBE0": -4.19, "r²SCAN": -4.37, "PBEsol": -3.6}, "principal_values_in_HSE06_MHz": [-56.3, -44.7, -43.2], "axis_of_b_in_HSE06": "0.48 0.45 0.75"}, {"nucleus": "⁸⁹Y", "count": 1, "place_Å": "-1.12 2.74 4.25", "from_the_nearest_atom_with_the_most_spin_Å": 3.76, "neighbours": "6 O at 2.23 to 2.39 Å", "spin_on_each_atom": {"HSE06": 0.18, "DD-PBE0": 0.181, "r²SCAN": 0.176, "PBEsol": 0.161}, "spin_in_its_sphere_in_HSE06": {"s": 0.009, "p": 0.031, "d": 0.075, "f": 0.004}, "isotropic_a_MHz": {"HSE06": -41.6, "DD-PBE0": -42.0, "r²SCAN": -39.9, "PBEsol": -41.6}, "axial_b_MHz": {"HSE06": -4.12, "DD-PBE0": -4.2, "r²SCAN": -4.44, "PBEsol": -3.64}, "principal_values_in_HSE06_MHz": [-49.9, -38.2, -36.8], "axis_of_b_in_HSE06": "0.77 -0.36 0.53"}, {"nucleus": "⁸⁹Y", "count": 1, "place_Å": "-4.02 5.27 3.92", "from_the_nearest_atom_with_the_most_spin_Å": 3.83, "neighbours": "6 O at 2.24 to 2.39 Å", "spin_on_each_atom": {"HSE06": 0.12, "DD-PBE0": 0.12, "r²SCAN": 0.117, "PBEsol": 0.109}, "spin_in_its_sphere_in_HSE06": {"s": 0.005, "p": 0.017, "d": 0.052, "f": 0.004}, "isotropic_a_MHz": {"HSE06": -19.8, "DD-PBE0": -19.9, "r²SCAN": -17.1, "PBEsol": -21.0}, "axial_b_MHz": {"HSE06": -2.36, "DD-PBE0": -2.4, "r²SCAN": -2.51, "PBEsol": -2.1}, "principal_values_in_HSE06_MHz": [-24.5, -17.9, -16.9], "axis_of_b_in_HSE06": "-0.50 0.73 0.46"}, {"nucleus": "¹⁷O", "count": 1, "place_Å": "-1.86 1.20 2.59", "from_the_nearest_atom_with_the_most_spin_Å": 2.4, "neighbours": "1 Al at 1.86 Å and 3 Y at 2.37 to 2.40 Å", "spin_on_each_atom": {"HSE06": 0.048, "DD-PBE0": 0.049, "r²SCAN": 0.047, "PBEsol": 0.043}, "spin_in_its_sphere_in_HSE06": {"s": 0.002, "p": 0.007}, "isotropic_a_MHz": {"HSE06": -19.4, "DD-PBE0": -19.7, "r²SCAN": -21.3, "PBEsol": -19.7}, "core's_part_of_a_in_HSE06_MHz": 0.86, "axial_b_MHz": {"HSE06": -2.22, "DD-PBE0": -2.3, "r²SCAN": -2.48, "PBEsol": -1.63}, "principal_values_in_HSE06_MHz": [-23.9, -17.5, -16.9], "axis_of_b_in_HSE06": "-0.28 0.96 0.07", "quadrupole_coupling_eQVzz/h_MHz": {"HSE06": -2.1, "DD-PBE0": -2.1, "r²SCAN": -2.04, "PBEsol": -1.95}, "η_in_HSE06": 0.49}, {"nucleus": "⁸⁹Y", "count": 1, "place_Å": "-1.13 5.26 1.39", "from_the_nearest_atom_with_the_most_spin_Å": 3.8, "neighbours": "6 O at 2.27 to 2.35 Å", "spin_on_each_atom": {"HSE06": 0.093, "DD-PBE0": 0.092, "r²SCAN": 0.093, "PBEsol": 0.092}, "spin_in_its_sphere_in_HSE06": {"s": 0.005, "p": 0.01, "d": 0.046, "f": 0.002}, "isotropic_a_MHz": {"HSE06": -21.4, "DD-PBE0": -21.2, "r²SCAN": -19.5, "PBEsol": -27.1}, "axial_b_MHz": {"HSE06": -1.11, "DD-PBE0": -1.14, "r²SCAN": -1.07, "PBEsol": -1.02}, "principal_values_in_HSE06_MHz": [-23.6, -20.3, -20.3], "axis_of_b_in_HSE06": "0.59 0.58 -0.56"}, {"nucleus": "¹⁷O", "count": 1, "place_Å": "-2.45 4.39 5.27", "from_the_nearest_atom_with_the_most_spin_Å": 4.47, "neighbours": "4 Y at 2.23 to 2.35 Å", "spin_on_each_atom": {"HSE06": 0.066, "DD-PBE0": 0.067, "r²SCAN": 0.065, "PBEsol": 0.058}, "spin_in_its_sphere_in_HSE06": {"s": 0.002, "p": 0.014}, "isotropic_a_MHz": {"HSE06": -15.3, "DD-PBE0": -15.7, "r²SCAN": -17.5, "PBEsol": -13.0}, "core's_part_of_a_in_HSE06_MHz": 2.29, "axial_b_MHz": {"HSE06": -3.59, "DD-PBE0": -3.68, "r²SCAN": -3.98, "PBEsol": -2.93}, "principal_values_in_HSE06_MHz": [-22.5, -11.9, -11.6], "axis_of_b_in_HSE06": "0.23 0.34 0.91", "quadrupole_coupling_eQVzz/h_MHz": {"HSE06": -1.05, "DD-PBE0": -1.05, "r²SCAN": -1.1, "PBEsol": -1.05}, "η_in_HSE06": 0.89}], "agreement_between_methods": {"about": "Each is against HSE06. The overlap is 1 − Σ|s − s′|/Σ(|s| + |s′|) over all atoms, and is 1 where their spins are the same. The counts and the mean are over the shells above that have a principal value of 5 MHz or more in HSE06, and the mean is of the changes' sizes, in the principal value whose axis lies nearest to that of HSE06's largest. DD-PBE0 has nearly HSE06's share of exact exchange in this host, so their agreement is little test.", "DD-PBE0": {"overlap_of_the_atoms'_spins": 1.0, "shells_with_the_same_sign_of_a": "7 of 7", "same_strongest_shell": true, "mean_change_in_the_largest_principal_value_percent": 2}, "r²SCAN": {"overlap_of_the_atoms'_spins": 0.98, "shells_with_the_same_sign_of_a": "7 of 7", "same_strongest_shell": true, "mean_change_in_the_largest_principal_value_percent": 8}, "PBEsol": {"overlap_of_the_atoms'_spins": 0.92, "shells_with_the_same_sign_of_a": "7 of 7", "same_strongest_shell": true, "mean_change_in_the_largest_principal_value_percent": 15}}, "host_crystal": {"space_group": "Ia-3", "primitive_cell_Å": ["5.3045 5.3045 5.3045", "5.3045 -5.3045 -5.3045", "-5.3045 5.3045 -5.3045"], "supercell_matrix": [[-1, 1, 0], [0, -1, 1], [1, 2, 1]], "nearest_image_Å": 15}, "run_times": ["a rough start in PBEsol or PBEsol+U, an HSE06 relaxation, and the couplings in HSE06 and then in the three other methods, in VASP (160 atoms): 2,999 s on 32 vCPUs (Intel Xeon)."]}